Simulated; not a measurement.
{"formula": "C4H12Co2N2O8P2", "space_group": "P-1", "property": "electric field gradients and quadrupole couplings", "method": {"name": "r²SCAN+U+rVV10 (U = 2.3 eV on Co)", "program": "dft", "known_error": "In our tests on 74 crystals, none a known magnet or with a U, 83 quadrupole couplings lay typically 10% from the measured ones, but small ones can be far off, and in four salts with nearly degenerate d orbitals Fe's Mössbauer splittings were mostly 1.6 to 3 times too large."}, "notes": ["The gradients are for atoms at rest. Vzz is the tensor's principal value of largest size. A coupling is the size of eQVzz/h, for the isotope's tabulated quadrupole moment Q (Stone, IAEA, INDC(NDS)-0833, 2021). A site's number counts its element's sites in the structure's order.", "The gradients are those of the magnetic state, whose order, uneven filling of the orbitals or slight distortion can give a site a gradient or an asymmetry that the structure's symmetry forbids. Where it makes a site's atoms differ, the largest is given. An NQR line leaves out the hyperfine field of that order, which would split it.", "Our tests had no ²H, and no ¹⁴N in a molecule. Where water or a CH₃, NH₃ or NH₄ group turns, a measured coupling is an average, and can be far smaller.", "The remaining notes are on the crystal's structure and ground state.", "In our tests on oxides, the gap in r²SCAN with a U missed measured ones by 0.5 eV on average, and was about as often too wide as too narrow.", "r²SCAN+U+rVV10 can choose the wrong magnetic order, or give one to a crystal that really has none."], "caution": "Some of these results are doubtful; see the notes after them.", "structure": {"cell": {"a": 5.07, "b": 10.638, "c": 10.676, "alpha": 67.27, "beta": 87.27, "gamma": 80.56}, "sites": [["N", "2i", 0.1521, 0.3774, 0.0907], ["N", "2i", 0.1455, 0.4102, 0.6215], ["H", "2i", -0.0084, 0.3352, 0.1523], ["H", "2i", -0.0099, 0.3752, 0.685], ["H", "2i", 0.087, 0.2899, 0.9507], ["H", "2i", 0.1407, 0.2539, 0.546], ["H", "2i", 0.1412, 0.5918, 0.6597], ["H", "2i", 0.2184, 0.4957, 0.2013], ["H", "2i", 0.2632, 0.432, 0.8866], ["H", "2i", 0.2923, 0.593, 0.5075], ["H", "2i", 0.3094, 0.391, 0.444], ["H", "2i", 0.3282, 0.3129, 0.1298], ["H", "2i", 0.3263, 0.5573, 0.0328], ["H", "2i", 0.3324, 0.3665, 0.6756], ["Co", "2i", 0.2104, 0.9885, 0.3599], ["Co", "2i", 0.2929, 0.9992, 0.8593], ["C", "2i", 0.0969, 0.3917, 0.9499], ["C", "2i", 0.1234, 0.5631, 0.5734], ["C", "2i", 0.1336, 0.3654, 0.5061], ["C", "2i", 0.1657, 0.5129, 0.0979], ["P", "2i", 0.2878, 0.816, 0.1673], ["P", "2i", 0.3307, 0.8291, 0.6763], ["O", "2i", 0.0187, 0.1549, 0.8419], ["O", "2i", 0.1595, 0.946, 0.7165], ["O", "2i", 0.2216, 0.8451, 0.5386], ["O", "2i", 0.3031, 0.6886, 0.7851], ["O", "2i", 0.374, 0.6666, 0.2638], ["O", "2i", 0.3887, 0.9157, 0.2254], ["O", "2i", 0.4114, 0.8452, 0.0265], ["O", "2i", 0.3754, 0.15, 0.3296]], "relaxed_in": "r²SCAN+U+rVV10 (U = 2.3 eV on Co)", "starting_structure": "a measured one from the Crystallography Open Database"}, "values": {"sites": {"N1": {"Vzz_1e21_V_per_m2": -3.07, "asymmetry": 0.8, "isotope": "14N", "quadrupole_coupling_size_MHz": 1.52, "highest_NQR_line_MHz": 1.44}, "N2": {"Vzz_1e21_V_per_m2": -3.32, "asymmetry": 0.71, "isotope": "14N", "quadrupole_coupling_size_MHz": 1.64, "highest_NQR_line_MHz": 1.52}, "H1": {"Vzz_1e21_V_per_m2": 1.71, "asymmetry": 0.05, "isotope": "2H", "quadrupole_coupling_size_MHz": 0.119, "highest_NQR_line_MHz": 0.09}, "H2": {"Vzz_1e21_V_per_m2": 2.69, "asymmetry": 0.08, "isotope": "2H", "quadrupole_coupling_size_MHz": 0.186, "highest_NQR_line_MHz": 0.143}, "H3": {"Vzz_1e21_V_per_m2": 2.56, "asymmetry": 0.08, "isotope": "2H", "quadrupole_coupling_size_MHz": 0.177, "highest_NQR_line_MHz": 0.136}, "H4": {"Vzz_1e21_V_per_m2": 2.69, "asymmetry": 0.05, "isotope": "2H", "quadrupole_coupling_size_MHz": 0.186, "highest_NQR_line_MHz": 0.142}, "H5": {"Vzz_1e21_V_per_m2": 2.6, "asymmetry": 0.06, "isotope": "2H", "quadrupole_coupling_size_MHz": 0.18, "highest_NQR_line_MHz": 0.137}, "H6": {"Vzz_1e21_V_per_m2": 2.78, "asymmetry": 0.05, "isotope": "2H", "quadrupole_coupling_size_MHz": 0.192, "highest_NQR_line_MHz": 0.146}, "H7": {"Vzz_1e21_V_per_m2": 2.61, "asymmetry": 0.11, "isotope": "2H", "quadrupole_coupling_size_MHz": 0.18, "highest_NQR_line_MHz": 0.14}, "H8": {"Vzz_1e21_V_per_m2": 2.68, "asymmetry": 0.06, "isotope": "2H", "quadrupole_coupling_size_MHz": 0.185, "highest_NQR_line_MHz": 0.142}, "H9": {"Vzz_1e21_V_per_m2": 2.68, "asymmetry": 0.08, "isotope": "2H", "quadrupole_coupling_size_MHz": 0.185, "highest_NQR_line_MHz": 0.142}, "H10": {"Vzz_1e21_V_per_m2": 2.96, "asymmetry": 0.05, "isotope": "2H", "quadrupole_coupling_size_MHz": 0.205, "highest_NQR_line_MHz": 0.156}, "H11": {"Vzz_1e21_V_per_m2": 2.7, "asymmetry": 0.07, "isotope": "2H", "quadrupole_coupling_size_MHz": 0.186, "highest_NQR_line_MHz": 0.143}, "H12": {"Vzz_1e21_V_per_m2": 1.6, "asymmetry": 0.03, "isotope": "2H", "quadrupole_coupling_size_MHz": 0.11, "highest_NQR_line_MHz": 0.084}, "Co1": {"Vzz_1e21_V_per_m2": 1.33, "asymmetry": 0.83, "Vzz_axis": "towards a neighbouring O", "isotope": "59Co", "quadrupole_coupling_size_MHz": 13.6, "highest_NQR_line_MHz": 2.69}, "Co2": {"Vzz_1e21_V_per_m2": 2.66, "asymmetry": 0.7, "Vzz_axis": "at 42° to its shortest bond (to O)", "isotope": "59Co", "quadrupole_coupling_size_MHz": 27.0, "highest_NQR_line_MHz": 5.49}, "C1": {"Vzz_1e21_V_per_m2": 3.64, "asymmetry": 0.43}, "C2": {"Vzz_1e21_V_per_m2": 3.6, "asymmetry": 0.39}, "C3": {"Vzz_1e21_V_per_m2": 3.49, "asymmetry": 0.34}, "C4": {"Vzz_1e21_V_per_m2": 3.46, "asymmetry": 0.3}, "P1": {"Vzz_1e21_V_per_m2": 2.35, "asymmetry": 0.77}, "P2": {"Vzz_1e21_V_per_m2": 2.74, "asymmetry": 0.7}, "O1": {"Vzz_1e21_V_per_m2": 9.03, "asymmetry": 0.21, "isotope": "17O", "quadrupole_coupling_size_MHz": 5.59, "highest_NQR_line_MHz": 1.66}, "O2": {"Vzz_1e21_V_per_m2": 7.75, "asymmetry": 0.99, "isotope": "17O", "quadrupole_coupling_size_MHz": 4.8, "highest_NQR_line_MHz": 1.27}, "O3": {"Vzz_1e21_V_per_m2": 9.26, "asymmetry": 0.19, "isotope": "17O", "quadrupole_coupling_size_MHz": 5.73, "highest_NQR_line_MHz": 1.71}, "O4": {"Vzz_1e21_V_per_m2": 7.69, "asymmetry": 0.23, "isotope": "17O", "quadrupole_coupling_size_MHz": 4.76, "highest_NQR_line_MHz": 1.41}, "O5": {"Vzz_1e21_V_per_m2": 7.86, "asymmetry": 0.39, "isotope": "17O", "quadrupole_coupling_size_MHz": 4.87, "highest_NQR_line_MHz": 1.42}, "O6": {"Vzz_1e21_V_per_m2": 8.54, "asymmetry": 0.8, "isotope": "17O", "quadrupole_coupling_size_MHz": 5.29, "highest_NQR_line_MHz": 1.44}, "O7": {"Vzz_1e21_V_per_m2": 8.92, "asymmetry": 0.31, "isotope": "17O", "quadrupole_coupling_size_MHz": 5.52, "highest_NQR_line_MHz": 1.63}, "O8": {"Vzz_1e21_V_per_m2": 8.91, "asymmetry": 0.21, "isotope": "17O", "quadrupole_coupling_size_MHz": 5.52, "highest_NQR_line_MHz": 1.64}}}, "ground_state": {"method": "r²SCAN+U+rVV10", "program": "dft", "energy_above_hull_meV_per_atom": 81, "magnetic_order": "antiferromagnetic"}, "notes_on_the_results": {"notes": ["By Löwdin's projections, Co1's d orbitals hold 7.23 electrons, and dxy + dx²−y² − (dxz + dyz)/2 − dz² is +0.17, with z along the axis of Vzz; Co2's d orbitals hold 7.23 electrons, and dxy + dx²−y² − (dxz + dyz)/2 − dz² is +0.10, with z along the axis of Vzz. These counts move charge from anions to cations, so they compare only between sites with like neighbours, and to about 0.03 electron. A positive imbalance makes Vzz more positive, but uneven p orbitals, which aren't counted, often outweigh it.", "Where the asymmetry is near 1, Vzz's sign and axis say little.", "The remaining notes are on the crystal's structure and ground state.", "The electrons with a U may settle in several states, and this is the lowest that a search found in this cell."]}, "run_times": {"this_property": ["r²SCAN+U+rVV10 single point with electric field gradients (60 atoms, 84 k-points, spin-polarised): 3.8 min on 16 vCPUs (AMD EPYC).", "r²SCAN+U+rVV10 single point (60 atoms, 84 k-points, spin-polarised): 3.9 min on 16 vCPUs (AMD EPYC).", "Together these used 2.0 vCPU-hours."]}}